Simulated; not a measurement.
{"property": "hyperfine couplings of a paramagnetic defect, as ESR and ENDOR would see them", "host": "monoclinic HfO₂", "formula": "HfO2", "defect": "Ba on a site of Hf next to an interstitial H", "symbol": "Ba_Hf–H_i", "charge": 0, "spin_S": "1/2", "method": "Every coupling is calculated by DFT, and not measured, in the plane-wave PAW program VASP 6.6.1 (a patched build), with the tensors as in Szász, Hornos, Marsman and Gali (Phys. Rev. B 88, 075202). Each is under its method's name: the screened hybrid HSE06; DD-PBE0, an unscreened hybrid with a share of 1/ε∞ = 0.22 of exact exchange (with ε∞ from r²SCAN in our DFT code); the meta-GGA r²SCAN; or the GGA PBEsol. With less exact exchange a trapped carrier tends to spread further. The cell has 144 sites, on r²SCAN's lattice from our DFT code, with the Γ point alone, a cutoff of 400 eV and the PAW files Ba_sv, H, Hf_sv and O. The starting structure and the spin came from an earlier search over sites, shapes and spins, in r²SCAN and HSE06 in our DFT code. HSE06 relaxed it at that spin, aiming at forces under 0.05 eV/Å. Each method was then made self-consistent at that one structure and spin, from HSE06's orbitals. The contact term includes VASP's perturbative term for the core's polarisation at O, which VASP finds with a GGA's potential in every method. It leaves out the frozen core's polarisation at Ba and Hf. No quadrupole coupling is given for Hf, as the field gradient there depends too much on the PAW file or on spin–orbit coupling. The calculation is scalar-relativistic, with no spin–orbit coupling, and so has no g shift and no orbital term. It has no vibrations either. Nuclear spins, moments and abundances are from EasySpin's table, after Stone (IAEA INDC(NDS)-0658 and 0650).", "lab_check": "For nuclei other than transition-metal guests' own, the method passed its check against 73 measured couplings of 45 centres: HSE06's median error in a coupling's size was 7%, with 65 within 30%. DD-PBE0's was 7%, r²SCAN's 10% and PBEsol's 19%. HSE06's median error in 16 measured quadrupole couplings' sizes was 8%, and 58 of 71 centres had the point group of their source's model. Signs weren't checked, and many of the measured values were read from abstracts or from others' tables. Another 8 measured centres have no finished calculation.", "known_error": "In tests in HSE06 on a few centres, the largest coupling of the atom with the most spin changed by up to 7% in a cell twice as large (5 centres, in SiC, AlN, Si₃N₄ and HfO₂), by up to 3% with a higher cutoff and finer grids (9 centres), and by under 1% when relaxed further (10). In the first two of those tests, weaker couplings changed by up to 11% and 6%. All of those were at the Γ point. For five more centres in smaller cells of InGaZnO₄, In₂O₃ and ZnO, three of them at a mean-value point, the higher cutoff and finer grids changed none by over 4%. In narrower gaps the spin reaches further, and the errors are larger: for Se⁺ in Si, in PBEsol, 512 sites on a mesh changed the nearest Si's coupling by about 20%, and a weaker one by over a factor of two. Each PAW file was tested on a few small radicals or free ions, against all-electron X2C in PySCF in the same functional, with the coupling's operator by our own code. Each isotope below has VASP's error in a for the worst test with s-like spin, and for the worst with pure p or d spin, whose a comes from polarisation alone, where there was such a test. Those errors are percentages of the all-electron HSE06 value, and a positive one lies on the side away from zero. With p or d spin, much of r²SCAN's and PBEsol's difference from HSE06 in a is this error in the core's treatment, so b and the atoms' spins compare the functionals more fairly. The field gradients weren't tested in that way. Quadrupole couplings of B, Zn, Ga, Ge and In may be somewhat off. Searching 61 defects again, with three times the random moves, found a lower state at 7 of their 183 stable charges (4%).", "definitions": "Couplings are for H = S·A·I, with the state's whole spin S, and include the sign of the isotope's magnetic moment. The isotropic part a is the contact term. The axial part b is half of the dipolar principal value of largest size, so an axial tensor has a + 2b along its axis and a − b across it. At g = 2, 28.0 MHz splits a line by 1 mT. Vzz is the electric field gradient's principal value of largest size, and η is |Vxx − Vyy|/|Vzz|. In the methods other than HSE06, b and Vzz are from the principal values whose axes lie nearest to HSE06's. An atom's spin is the net spin, in electrons, of all the space that is nearer to it than to any other atom, so a vacancy's is shared among its neighbours. The parts by angular momentum are those within its PAW sphere, which misses much of a diffuse orbital and can take in some of a neighbour's. Places are in Å from the defect's middle. They and the axes are in the Cartesian frame of the primitive cell below. A small v is a vacancy.", "notes": ["In the search this charge was never the lowest, at any Fermi level in the gap, so it would be seen only out of equilibrium, as after light or irradiation."], "structure_in_HSE06": {"in_words": "One Ba lies 0.43 Å from a 7-fold site of Hf, with 8 O at 2.39 to 3.22 Å and 1 H at 2.95 Å. One H lies between the sites, with 1 O at 0.97 Å. Those two atoms are 2.95 Å apart. Of the host's other atoms, these have drawn together: Hf–O from 3.57 to 2.88 Å.", "atoms_as_element_x_y_z_spin": ["Ba 0.22 -1.46 0.00 0.02", "H -0.22 1.46 0.00 0.00", "O -0.64 0.76 0.52 0.00", "O -1.26 2.99 -0.38 0.00", "O 1.14 2.58 1.31 0.00", "Hf -2.57 1.53 0.32 0.00", "O 1.51 2.48 -1.29 0.00", "O 1.39 -2.86 1.55 0.00", "O -2.00 -2.30 -0.56 0.42", "O 1.77 -2.89 -1.38 0.00", "O -0.36 -0.48 -2.27 0.00", "Hf 0.08 1.07 2.57 0.00", "O 1.66 -0.02 1.68 0.00", "Hf 0.50 4.06 -0.13 0.00", "O 2.15 0.02 -1.20 0.00", "O -1.73 2.10 2.26 0.00", "Hf 2.68 1.37 0.32 0.00", "O -3.79 -2.58 -1.50 0.53"]}, "spin_on_all_atoms_by_element": {"HSE06": {"Ba": 0.02, "H": 0.0, "Hf": -0.03, "O": 1.01}, "DD-PBE0": {"Ba": 0.02, "H": 0.0, "Hf": -0.03, "O": 1.0}, "r²SCAN": {"Ba": 0.02, "H": 0.0, "Hf": -0.02, "O": 1.0}, "PBEsol": {"Ba": 0.03, "H": 0.0, "Hf": -0.01, "O": 0.98}}, "isotopes": {"¹³⁷Ba": {"I": "3/2", "γ/2π_MHz/T": 4.763, "Q_barn": 0.245, "natural_abundance_percent": 11.232, "tests_on_radicals": {"with s-like spin": {"all_electron_a_in_HSE06_MHz": 1901, "VASP's_error_percent": {"HSE06": 4, "r²SCAN": -5, "PBEsol": 5}}, "VASP's_error_in_b_in_HSE06_percent": 4}}, "¹H": {"I": "1/2", "γ/2π_MHz/T": 42.577, "natural_abundance_percent": 99.9885, "tests_on_radicals": {"with s-like spin": {"all_electron_a_in_HSE06_MHz": 1440, "VASP's_error_percent": {"HSE06": 0, "r²SCAN": 1, "PBEsol": 0}}}}, "¹⁷O": {"I": "5/2", "γ/2π_MHz/T": -5.774, "Q_barn": -0.0256, "natural_abundance_percent": 0.038, "tests_on_radicals": {"with s-like spin": {"all_electron_a_in_HSE06_MHz": -275, "VASP's_error_percent": {"HSE06": 3, "r²SCAN": 15, "PBEsol": 6}}, "with pure p spin": {"all_electron_a_in_HSE06_MHz": -58.8, "VASP's_error_percent": {"HSE06": 5, "r²SCAN": 69, "PBEsol": 19}}, "VASP's_error_in_b_in_HSE06_percent": 2}}, "¹⁷⁷Hf": {"I": "7/2", "γ/2π_MHz/T": 1.728, "Q_barn": 3.37, "natural_abundance_percent": 18.6, "tests_on_radicals": {"with pure d spin": "none", "with s-like spin": {"all_electron_a_in_HSE06_MHz": 511, "VASP's_error_percent": {"HSE06": 10, "r²SCAN": 10, "PBEsol": 12}}, "VASP's_error_in_b_in_HSE06_percent": -7}}}, "about_the_shells": "No symmetry was imposed on the runs. The approximate point group has those of the crystal's operations that keep the nearby atoms within 0.07 Å (0.2 Å in a flexible network, if its bonds match), and the main spins and their couplings within 15%, in HSE06 or on a mesh if one was run. Spins and tensors are averaged over it, since the supercell and its k-point often have less symmetry than the defect. Where they split like nuclei by more than that, the group found is too low. A shell is the nuclei of one element that lie about as far from the defect's middle and whose principal values match within about 5% of the largest, by symmetry or by chance. Its values are their mean, and its place, neighbours and axis are those of one of them. Only the defect's own atoms, those with the most spin and the most strongly coupled are given, and none that lies nearly as close to the defect's image in the next cell. The values are for one frozen structure, whose spin can be gathered on fewer atoms than ESR finds. A real centre that hops or tunnels between like distortions shows their average, and one on another of the host's sites may differ.", "approximate_point_group": "C1", "shells": [{"nucleus": "¹³⁷Ba", "count": 1, "role": "the defect's own", "place_Å": "0.22 -1.46 0.00", "from_the_nearest_atom_with_the_most_spin_Å": 4.43, "neighbours": "8 O at 2.39 to 3.22 Å and 1 H at 2.95 Å", "spin_on_each_atom": {"HSE06": 0.023, "DD-PBE0": 0.023, "r²SCAN": 0.024, "PBEsol": 0.027}, "spin_in_its_sphere_in_HSE06": {"s": 0.002, "p": 0.015, "d": 0.009}, "isotropic_a_MHz": {"HSE06": 85.9, "DD-PBE0": 85.9, "r²SCAN": 93.4, "PBEsol": 78.2}, "axial_b_MHz": {"HSE06": 27.1, "DD-PBE0": 27.4, "r²SCAN": 29.4, "PBEsol": 32.6}, "principal_values_in_HSE06_MHz": [140, 59.0, 58.6], "axis_of_b_in_HSE06": "0.89 0.38 0.25", "quadrupole_coupling_eQVzz/h_MHz": {"HSE06": -126, "DD-PBE0": -126, "r²SCAN": -128, "PBEsol": -124}, "η_in_HSE06": 0.58}, {"nucleus": "¹H", "count": 1, "role": "the defect's own", "place_Å": "-0.22 1.46 0.00", "from_the_nearest_atom_with_the_most_spin_Å": 5.6, "neighbours": "1 O at 0.97 Å, 1 Hf at 2.37 Å and 1 Ba at 2.95 Å", "spin_on_each_atom": {"HSE06": 0.0, "DD-PBE0": 0.0, "r²SCAN": 0.0, "PBEsol": 0.0}, "isotropic_a_MHz": {"HSE06": 0.01, "DD-PBE0": 0.01, "r²SCAN": 0.01, "PBEsol": 0.01}, "axial_b_MHz": {"HSE06": 0.72, "DD-PBE0": 0.72, "r²SCAN": 0.7, "PBEsol": 0.67}, "principal_values_in_HSE06_MHz": [1.45, -0.79, -0.62], "axis_of_b_in_HSE06": "0.40 0.89 0.21"}, {"nucleus": "¹⁷O", "count": 1, "role": "the one with the most spin in HSE06", "place_Å": "-3.79 -2.58 -1.50", "neighbours": "1 O at 2.04 Å and 4 Hf at 2.12 to 2.77 Å", "spin_on_each_atom": {"HSE06": 0.53, "DD-PBE0": 0.526, "r²SCAN": 0.509, "PBEsol": 0.474}, "spin_in_its_sphere_in_HSE06": {"s": 0.014, "p": 0.459}, "isotropic_a_MHz": {"HSE06": -84.5, "DD-PBE0": -81.1, "r²SCAN": -109, "PBEsol": -61.7}, "core's_part_of_a_in_HSE06_MHz": 75.2, "axial_b_MHz": {"HSE06": -87.4, "DD-PBE0": -86.7, "r²SCAN": -84.2, "PBEsol": -75.9}, "principal_values_in_HSE06_MHz": [-259, 3.77, 2.06], "axis_of_b_in_HSE06": "0.86 -0.08 0.51", "quadrupole_coupling_eQVzz/h_MHz": {"HSE06": -7.6, "DD-PBE0": -7.51, "r²SCAN": -7.07, "PBEsol": -6.25}, "η_in_HSE06": 0.11}, {"nucleus": "¹⁷O", "count": 1, "place_Å": "-2.01 -2.30 -0.56", "from_the_nearest_atom_with_the_most_spin_Å": 2.04, "neighbours": "3 Hf at 2.00 to 2.88 Å, 1 O at 2.04 Å and 1 Ba at 2.44 Å", "spin_on_each_atom": {"HSE06": 0.425, "DD-PBE0": 0.423, "r²SCAN": 0.415, "PBEsol": 0.395}, "spin_in_its_sphere_in_HSE06": {"s": 0.011, "p": 0.374}, "isotropic_a_MHz": {"HSE06": -67.8, "DD-PBE0": -64.7, "r²SCAN": -85.8, "PBEsol": -47.7}, "core's_part_of_a_in_HSE06_MHz": 61.7, "axial_b_MHz": {"HSE06": -72.0, "DD-PBE0": -71.6, "r²SCAN": -70.3, "PBEsol": -64.4}, "principal_values_in_HSE06_MHz": [-212, 4.95, 3.29], "axis_of_b_in_HSE06": "0.90 0.19 0.39", "quadrupole_coupling_eQVzz/h_MHz": {"HSE06": -6.28, "DD-PBE0": -6.24, "r²SCAN": -5.91, "PBEsol": -5.51}, "η_in_HSE06": 0.36}, {"nucleus": "¹⁷⁷Hf", "count": 1, "place_Å": "-2.02 -1.54 -2.48", "from_the_nearest_atom_with_the_most_spin_Å": 2.28, "neighbours": "7 O at 1.98 to 2.35 Å", "spin_on_each_atom": {"HSE06": -0.013, "DD-PBE0": -0.012, "r²SCAN": -0.011, "PBEsol": -0.009}, "spin_in_its_sphere_in_HSE06": {"s": -0.001, "p": -0.001, "d": -0.012}, "isotropic_a_MHz": {"HSE06": -20.4, "DD-PBE0": -19.7, "r²SCAN": -18.8, "PBEsol": -15.5}, "axial_b_MHz": {"HSE06": -0.61, "DD-PBE0": -0.58, "r²SCAN": -0.56, "PBEsol": -0.4}, "principal_values_in_HSE06_MHz": [-21.6, -20.3, -19.3]}, {"nucleus": "¹⁷⁷Hf", "count": 1, "place_Å": "-2.44 -3.95 0.50", "from_the_nearest_atom_with_the_most_spin_Å": 2.77, "neighbours": "7 O at 2.00 to 2.77 Å", "spin_on_each_atom": {"HSE06": -0.01, "DD-PBE0": -0.009, "r²SCAN": -0.008, "PBEsol": -0.005}, "spin_in_its_sphere_in_HSE06": {"p": -0.001, "d": -0.009}, "isotropic_a_MHz": {"HSE06": -14.8, "DD-PBE0": -14.3, "r²SCAN": -14.1, "PBEsol": -11.7}, "axial_b_MHz": {"HSE06": 0.33, "DD-PBE0": 0.3, "r²SCAN": 0.29, "PBEsol": 0.04}, "principal_values_in_HSE06_MHz": [-15.3, -14.9, -14.2], "axis_of_b_in_HSE06": "-0.44 0.73 0.52"}, {"nucleus": "¹⁷O", "count": 1, "place_Å": "-5.92 -3.09 -3.00", "from_the_nearest_atom_with_the_most_spin_Å": 2.65, "neighbours": "3 Hf at 2.05 to 2.12 Å", "spin_on_each_atom": {"HSE06": 0.024, "DD-PBE0": 0.025, "r²SCAN": 0.03, "PBEsol": 0.037}, "spin_in_its_sphere_in_HSE06": {"s": 0.001, "p": 0.021}, "isotropic_a_MHz": {"HSE06": -6.6, "DD-PBE0": -6.45, "r²SCAN": -8.34, "PBEsol": -5.32}, "core's_part_of_a_in_HSE06_MHz": 3.4, "axial_b_MHz": {"HSE06": -4.31, "DD-PBE0": -4.42, "r²SCAN": -5.25, "PBEsol": -5.94}, "principal_values_in_HSE06_MHz": [-15.2, -2.36, -2.22], "axis_of_b_in_HSE06": "0.74 0.42 0.53", "quadrupole_coupling_eQVzz/h_MHz": {"HSE06": -0.72, "DD-PBE0": -0.69, "r²SCAN": -0.54, "PBEsol": -0.46}, "η_in_HSE06": 0.79}, {"nucleus": "¹⁷⁷Hf", "count": 1, "place_Å": "-4.60 -1.14 -0.11", "from_the_nearest_atom_with_the_most_spin_Å": 2.15, "neighbours": "8 O at 2.04 to 2.88 Å", "spin_on_each_atom": {"HSE06": -0.007, "DD-PBE0": -0.007, "r²SCAN": -0.007, "PBEsol": -0.005}, "spin_in_its_sphere_in_HSE06": {"p": -0.001, "d": -0.006}, "isotropic_a_MHz": {"HSE06": -9.99, "DD-PBE0": -9.72, "r²SCAN": -10.1, "PBEsol": -8.82}, "axial_b_MHz": {"HSE06": -0.53, "DD-PBE0": -0.51, "r²SCAN": -0.55, "PBEsol": -0.42}, "principal_values_in_HSE06_MHz": [-11.1, -9.65, -9.27], "axis_of_b_in_HSE06": "-0.47 0.72 0.52"}], "agreement_between_methods": {"about": "Each is against HSE06. The overlap is 1 − Σ|s − s′|/Σ(|s| + |s′|) over all atoms, and is 1 where their spins are the same. The counts and the mean are over the shells above that have a principal value of 5 MHz or more in HSE06, and the mean is of the changes' sizes, in the principal value whose axis lies nearest to that of HSE06's largest. DD-PBE0 has nearly HSE06's share of exact exchange in this host, so their agreement is little test.", "DD-PBE0": {"overlap_of_the_atoms'_spins": 0.99, "shells_with_the_same_sign_of_a": "7 of 7", "same_strongest_shell": true, "mean_change_in_the_largest_principal_value_percent": 2}, "r²SCAN": {"overlap_of_the_atoms'_spins": 0.97, "shells_with_the_same_sign_of_a": "7 of 7", "same_strongest_shell": true, "mean_change_in_the_largest_principal_value_percent": 8}, "PBEsol": {"overlap_of_the_atoms'_spins": 0.92, "shells_with_the_same_sign_of_a": "7 of 7", "same_strongest_shell": true, "mean_change_in_the_largest_principal_value_percent": 15}}, "host_crystal": {"space_group": "P2_1/c", "primitive_cell_Å": ["5.1136 0.0000 -0.0068", "0.0000 5.1816 0.0000", "-0.8647 0.0000 5.2237"], "supercell_matrix": [[-1, 2, -1], [1, 2, 1], [2, -1, -1]], "nearest_image_Å": 12.4}, "run_times": ["a rough start in PBEsol or PBEsol+U, an HSE06 relaxation, and the couplings in HSE06 and then in the three other methods, in VASP (145 atoms): 9,540 s on 16 vCPUs (Intel Xeon)."]}